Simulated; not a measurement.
{"formula": "TbRhGe", "space_group": "Pnma", "property": "Bader charges", "method": {"name": "r²SCAN, with Bader's analysis of the density", "program": "our DFT code", "known_error": "In our tests on ten compounds of lanthanides with 4f in the core, our DFT code's charge on the lanthanide was 0.03 to 0.08 e higher than VASP's, and no other element's differed by more."}, "notes": ["A Bader charge is not an oxidation state: in a salt it's usually smaller, and in an alloy it also counts how the atoms share the space.", "Our own script averages the atoms' charges, and gives any maximum of the density on a bond between two like atoms of a non-metal or metalloid to those atoms.", "Electrons between the atoms, as in an electride, count as an atom's unless the density has a maximum there.", "The remaining notes are on the crystal's structure and ground state.", "Tb is calculated as trivalent, with its 4f electrons held in the core, so their moment and levels are left out. Its PAW file is pslibrary's, regenerated with an added f projector that was set by agreement with VASP."], "structure": {"cell": {"a": 6.953, "b": 4.312, "c": 7.506}, "sites": [["Tb", "4c", 0.0003, 0.25, 0.1957], ["Rh", "4c", 0.3455, 0.25, 0.9309], ["Ge", "4c", 0.2091, 0.25, 0.6032]], "relaxed_in": "r²SCAN", "starting_structure": "a calculated one from the Materials Project"}, "values": {"mean_charges_e": {"Tb": 1.55, "Rh": -1.03, "Ge": -0.53}, "mean_basin_volumes_Å3": {"Tb": 16.6, "Rh": 20.9, "Ge": 18.8}}, "ground_state": {"method": "r²SCAN", "program": "our DFT code", "energy_above_hull_meV_per_atom": 0, "magnetic_order_without_4f_moments": "none"}, "run_times": {"this_property": ["Our DFT code, r²SCAN single point with Bader charges (12 atoms, 400 k-points): 15 s on 16 vCPUs (AMD EPYC)."]}}